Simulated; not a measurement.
{"formula": "Li3AmS3", "space_group": "R-3", "property": "orbital make-up of the electronic states", "method": {"name": "r²SCAN, with Löwdin's projections of the states", "program": "our DFT code", "known_error": "In our tests on 61 crystals, our DFT code and VASP agreed within 0.05 eV on a centre and 1 point on a share nine times in ten, but another choice of orbitals often changes a share by 10 to 60% of itself, and typically moves a centre by 0.1 eV, or by 0.3 for an early metal's d and 0.7 for a metal's p."}, "notes": ["Our DFT code projects the states on free atoms' orbitals, made orthogonal by Löwdin's method, and our own script averages over energy, so counts and shares are approximate.", "A shell's centre is the mean energy of the middle 80% of its filled states, over all its element's atoms, and its marks are the means around their 10% and 90% points. Its count includes its share of the bonds, so a formally empty shell has one too.", "Energies are from the Fermi level, and states are counted down to −12 eV, or −17 for Am 6d and S 3p. A shell may have gaps between its marks, so its centre is a mean and needn't be a level. Weight in a distant band can pull a mark far out, and the centre too.", "In reality the 5f states of Am are much changed by spin–orbit coupling and by correlation, which are left out, so their figures are only a rough guide.", "Densities of states are of both spins, and are converged to about 5%, except beside narrow peaks and in dips. Those at the Fermi level are averaged over about 0.1 eV, so beside a steep edge they take in its tail.", "The rest of the states lies in shells that aren't named, such as most elements' outer s, or in no orbital, as between the atoms. Most metals' empty p shells aren't projected on, so their neighbours' counts and shares take in part of that weight.", "The d shell of Am is wide enough to take in part of the neighbours' states, so its weight in the filled states and at the Fermi level can be too high.", "The remaining notes are on the crystal's structure and ground state.", "Nearly all the compounds of Am from which the hull is built are copies of like elements' compounds, so a missing competing phase is likelier than usual.", "A partly filled 5f shell has several states in r²SCAN, and a calculation can end in one that is up to 0.1 eV per atom above the lowest, with another gap and another ranking of the magnetic orders. In our tests against measurement, r²SCAN bound trivalent americium too weakly, by about 0.8 eV for each Am atom, and tetravalent by 0.4. So it can make americium divalent where it really isn't.", "The ground state's moments on americium are the spins alone, without the orbital moments that spin–orbit coupling brings. In trivalent americium, the usual kind, the orbital moment cancels the spin, so americium may really have no moment.", "r²SCAN puts the filled 5f levels of americium too high and the empty ones too low, which can close a gap, and then makes its magnetic order unreliable.", "r²SCAN can give a metal moments that are too large, or that the real one lacks, and can choose the wrong order."], "caution": "The crystal's structure or ground state is in some doubt; see the notes after the results.", "values": {"filled_shells": {"Am 6d": {"electrons_per_atom": 2.0, "centre_eV": null, "lower_mark_eV": null, "upper_mark_eV": -2.0}, "Am 5f": {"electrons_per_atom": 6.4, "centre_eV": -0.81, "lower_mark_eV": -2.1, "upper_mark_eV": -0.3}, "S 3p": {"electrons_per_atom": 4.9, "centre_eV": -2.5, "lower_mark_eV": -3.6, "upper_mark_eV": -1.5}}, "states_at_the_fermi_level_per_eV_per_atom": 0.21, "mean_states_per_eV_per_atom_in_ranges_from_the_fermi_level": {"−1.5 to 0 eV": 0.62, "−0.3 to 0 eV": 0.4, "0 to 0.3 eV": 0.34, "0 to 1.5 eV": 0.094}, "shares_at_the_fermi_level_percent": {"Am 5f": 73, "S 3p": 22, "Am 6d": 2, "the rest": 3}, "states_at_the_fermi_level_per_eV_per_atom_of_its_element": {"Am 6d": 0.032, "Am 5f": 1.08, "S 3p": 0.11}}, "structure": {"cell": {"a": 7.009, "c": 19.774}, "sites": [["Li", "18f", 0.0107, 0.3049, 0.1227], ["Am", "6c", 0, 0, 0.3339], ["S", "18f", 0.0048, 0.3677, 0.9144]], "relaxed_in": "r²SCAN", "starting_structure": "a guess, made by putting other elements into another crystal's structure, with its cell estimated from like compounds, by learned potentials and a fit to DFT's volumes"}, "ground_state": {"method": "r²SCAN", "program": "our DFT code", "energy_above_hull_meV_per_atom": 32, "magnetic_order": "ferromagnetic"}, "notes_on_the_results": {"notes": ["Part of Am 6d lies far down, among the s bands, which pull its lower mark down to −12.3 eV, and can pull its centre too, which comes out at −4.66 eV, so neither is given as a value.", "Within 1.5 eV of the Fermi level the density of states, per eV and atom and averaged over about 0.1 eV, is highest (1.20) at −0.75 eV. It stays above half of that from −1.03 to −0.23 eV. Within 1.5 eV of the Fermi level it is lowest (0.000) at +1.45 eV.", "The remaining notes are on the crystal's structure and ground state.", "Spin–orbit coupling takes the ground state's density of states at the Fermi level from 0.21 to 0.56 per eV per atom. So large a change may come from a sharp peak, and is then unreliable."]}, "run_times": {"this_property": ["Our DFT code, r²SCAN single point with density of states (14 atoms, 6×6×6 k-mesh, 12×12×12 k-mesh for the density of states, spin-polarised): 2.0 min on 16 vCPUs (Intel Xeon)."]}}